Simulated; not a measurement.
{"formula": "Cs3Au3Ga", "space_group": "C2/m", "property": "Bader charges", "method": {"name": "r²SCAN, with Bader's analysis of the density", "program": "our DFT code", "known_error": "In our tests on over 100 crystals, our DFT code's and VASP's mean charges of an element differed by 0.01 e in the median, and by about 0.3 e at most, in perchlorates, where our DFT code's match a calculation with all the electrons."}, "notes": ["Sites are numbered by element in the order of the structure's list, and are given only where an element's atoms differ by 0.05 e or more.", "A Bader charge is not an oxidation state: in a salt it's usually smaller, and in an alloy it also counts how the atoms share the space.", "Our own script averages the atoms' charges, and gives any maximum of the density on a bond between two like atoms of a non-metal or metalloid to those atoms.", "Electrons between the atoms, as in an electride, count as an atom's unless the density has a maximum there.", "The values leave out spin–orbit coupling."], "caution": "The crystal's structure or ground state is in some doubt; see the notes after the results.", "values": {"mean_charges_e": {"Cs": 0.71, "Au": -0.83, "Ga": 0.34}, "charges_of_unlike_sites_e": {"Au1": -0.88, "Au2": -0.82, "Au3": -0.78}, "mean_basin_volumes_Å3": {"Cs": 40.5, "Au": 38.1, "Ga": 20.9}}, "structure": {"cell": {"a": 13.465, "b": 4.899, "c": 17.162, "beta": 114.86}, "sites": [["Cs", "4i", 0.0339, 0, 0.275], ["Cs", "4i", 0.1795, 0, 0.5828], ["Cs", "4i", 0.3728, 0, 0.8861], ["Au", "4i", 0.162, 0, 0.9498], ["Au", "4i", 0.3349, 0, 0.2495], ["Au", "4i", 0.4862, 0, 0.5797], ["Ga", "4i", 0.3377, 0, 0.0973]], "relaxed_in": "r²SCAN", "starting_structure": "a calculated one from the Alexandria database"}, "ground_state": {"method": "r²SCAN", "program": "our DFT code", "energy_above_hull_meV_per_atom": 40, "magnetic_order": "none"}, "notes_on_the_results": {"notes": ["The remaining notes are on the crystal's structure and ground state.", "The crystal's relaxation moved far from the starting structure."]}, "run_times": {"this_property": ["Our DFT code, r²SCAN single point with Bader charges (14 atoms, 200 k-points): 15 s on 16 vCPUs (AMD EPYC)."]}}